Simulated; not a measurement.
{"formula": "MgCO3", "space_group": "R-3c", "property": "the elastic constants, and the bulk, shear and Young's moduli", "method": {"name": "small strains, starting from the crystal as relaxed in r²SCAN+rVV10", "program": "our DFT code", "run_in": "r²SCAN+rVV10", "as_run": ["Our DFT code strained the relaxed crystal, in r²SCAN+rVV10."], "by_quantity": ["bulk modulus: r²SCAN+rVV10, Hill's mean"], "in_general": "The cell is strained slightly along each independent direction, its atoms are relaxed, and the elastic constants are read from the stresses, in the ground state's own method and magnetic order. The moduli are Hill's means for a dense polycrystal at 0 K. They say how a perfect crystal gives at first, and nothing of when it yields or breaks. Our DFT code, VASP or ABINIT gives the forces and stresses, and our own scripts fit the constants to them. Outside our DFT code they also relax the atoms, and they correct VASP's stress for its cutoff."}, "notes": ["Our DFT code strained the relaxed crystal, in r²SCAN+rVV10."], "values": {"bulk_modulus_in_GPa": 122, "shear_modulus_in_GPa": 74, "Young's_modulus_in_GPa": 185}, "structure": {"cell": {"a": 4.626, "c": 14.848}, "sites": [["Mg", "6b", 0, 0, 0], ["C", "6a", 0, 0, 0.25], ["O", "18e", 0.2776, 0, 0.25]], "relaxed_in": "r²SCAN+rVV10", "starting_structure": "a measured one from the Crystallography Open Database"}, "notes_on_the_results": {"notes": ["Elastic constants in GPa (atoms relaxed under strains of about 1%, x along a and y in the plane of a and b): C₁₁ = 277, C₁₂ = 78.9, C₁₃ = 64.3, C₃₃ = 165, C₄₄ = 62.2, C₁₄ = 22.7.", "A polycrystal, by Hill's mean: bulk modulus 122 GPa, shear modulus 74.0 GPa, Young's modulus 185 GPa, Poisson's ratio 0.25."]}, "run_times": {"this_calculation": ["Our DFT code, r²SCAN+rVV10 relaxation in a fixed cell for the elastic constants, 4 runs (10 atoms, 200 k-points): from 9 s (5 steps) to 18 s (6 steps) on 16 vCPUs, summing to 53 s."]}}